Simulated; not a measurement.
{"formula": "LiSn2BrCl4", "space_group": "C2/m", "property": "point defect", "of": {"defect": "Cl vacancy", "site": ["Cl", "4i", 0.1619, 0, 0.297]}, "method": {"name": "r²SCAN+rVV10 supercell at one k-point, searched from several starting structures in PBEsol, corrected for its size, and set against HSE06's band edges", "program": "VASP 6.6.1, with our DFT code for the band edges and the permittivity, and pydefect 0.10.1 for the correction", "known_error": "Seven anion vacancies' levels were 0.6 eV from measured ones on average; formation energies were 0.5 eV off for Schottky and Frenkel pairs, nearly all in halides, and a like calculation of neutral oxygen vacancies was 0.8 eV off."}, "notes": ["Only the nearest neighbours are listed, so longer bonds may be left out.", "The remaining notes are on the crystal's structure and ground state.", "The gap of a halide in r²SCAN+rVV10 is typically 25 to 35% too narrow, by our tests.", "With spin–orbit coupling a gap in r²SCAN+rVV10 is usually too narrow, so it needn't be nearer the real one than the gap without."], "caution": "Some of these results are doubtful; see the notes after them.", "structure": {"cell": {"a": 12.23, "b": 3.956, "c": 8.868, "beta": 114.95}, "sites": [["Li", "2a", 0, 0, 0], ["Sn", "4i", 0.1904, 0, 0.7324], ["Br", "2d", 0, 0.5, 0.5], ["Cl", "4i", 0.1619, 0, 0.297], ["Cl", "4i", 0.3805, 0, 0.0549]], "relaxed_in": "r²SCAN+rVV10", "starting_structure": "a calculated one from the Alexandria database"}, "values": {"stable_charges": null, "transition_levels": null, "formation_energy_with_fermi_level_at_valence_band_top_eV": null, "formation_energy_with_fermi_level_in_mid_gap_eV": null}, "ground_state": {"method": "r²SCAN+rVV10", "program": "our DFT code", "energy_above_hull_meV_per_atom": 35, "magnetic_order": "none"}, "notes_on_the_results": {"notes": ["By its imaginary polar vibration the perfect crystal would distort at 0 K, and these numbers are for the undistorted form.", "Charges from +1 to −3 were calculated, in a supercell of 48 atoms whose images lie 10.3 Å apart. There, at one mean-value k-point, away from Γ, VASP relaxed 13 defect structures with PBEsol, and then, with r²SCAN+rVV10, the best at each charge that the defect held. A relaxation stops, often at its first step in the second functional, once it is predicted to gain under 4 meV more in the first or 8 meV in the second, and that gain is counted. One that runs out of steps may have up to 50 meV left. The size correction (after Kumagai and Oba) uses a static permittivity taken as 16 to over 200 by axis. In our DFT code's perturbation theory with r²SCAN a polar vibration is imaginary, at 20i cm⁻¹, so the crystal has no static permittivity of its own, and that vibration is taken as real and very soft. Of two sites it is on the one that is lowest at a charge of +1, by 0.12 eV in PBEsol. Its other charges were started only there, and on another site its levels may differ.", "The band edges are HSE06's, by our DFT code, 3.4 eV apart. Aligned by the mean electrostatic potential, HSE06's valence-band top lies 0.31 eV below r²SCAN+rVV10's, and its conduction-band bottom 0.16 eV above r²SCAN+rVV10's, whose gap is 2.95 eV with the supercell's settings. These values leave out spin–orbit coupling, which narrows the ground state's gap by 0.11 eV. Unless it is said below, a deep level stays put while those edges move, so its depth changes by that edge's shift.", "The defect's levels aren't settled, since at a charge of −3 the whole cell rearranged. Started from the same rearrangement, the perfect supercell gains nothing that matters in PBEsol, so the rearrangement is the defect's own, and reaches too far for this cell.", "The study goes on without counting those runs of the defect, so none of the numbers below is settled. That leaves no calculated state at a charge of −3, though one there may be stable. It may lie far lower, so any formation energy below may be far too high, and any charge beyond those that were calculated is a guess. As the Fermi level rises through the gap, the defect's charge goes from +1 to −2. (+1/−2) lies 2.12 eV above the valence-band top and 1.31 eV below the conduction-band bottom. It takes more than one electron at once (negative U), and there the charge 0 lies 0.23 eV higher and −1 lies 0.11 eV higher. A missing state could only deepen the donor level.", "At a charge of +1, its nearest Li (at first 2.54 Å away) moves about 0.35 Å outwards, and its 2 nearest Sn (at first 2.76 Å away) move about 0.15 Å outwards. At a charge of −2, with one unpaired electron and 77% of the atoms' spin on three Sn, one Sn atom nearby moves 1.4 Å towards the site, and then has 2 Br at 2.84 to 2.94 Å, 2 Cl at 2.84 to 2.94 Å and 1 Sn at 3.09 Å, while one other Sn atom moves 1.0 Å towards the site.", "Formation energy, not settled: 0.74 eV with the Fermi level in mid-gap (−0.97 eV at the valence-band top and −1.47 eV at the conduction-band bottom), under the conditions of growth that favour the defect most, with a chemical potential, counted from the element at 0 K, of −1.83 eV for Cl, in equilibrium with elemental Sn and solid SnCl₂ from the Materials Project. Under the conditions that favour it least, it costs 0.21 eV more. Where the energy is below zero, the defect would form until it had moved the Fermi level. These energies put the crystal 35 meV per atom above its competing phases of other formulas, so it is taken as level with them, which narrows the chemical potentials' range or fixes them.", "At a charge of −2 the defect can capture a hole from the valence-band top, which frees 2.01 eV. Its luminescence isn't settled, since its levels aren't, so these numbers are only for information. The atoms then move, by 18.5 amu^½ Å in mass-weighted distance, and give 0.80 eV to phonons, so the emission peaks at 1.21 eV. Of that relaxation, 0.32 eV is the correction for the cell's size, mostly for the ions' polarisation beyond it. The motion and its forces are only those within the cell. By the forces that set off that motion, the phonons' mean energy is 18 meV, and so the Huang–Rhys factor is 44. That makes the band 0.28 eV wide at half its height in the cold, and 0.49 eV at 300 K. The two states' parabolas cross 0.46 eV up, which is the classical barrier to capture without light. Any error in HSE06's gap passes into these energies. This capture is at the level (−1/−2), 2.01 eV above the valence-band top and 1.42 eV below the conduction-band bottom. That isn't among the levels above, since the state at a charge of −1 misses being stable by 0.11 eV where it comes nearest. In that state, its nearest Li (at first 2.54 Å away) moves about 0.25 Å outwards, and its 2 nearest Sn (at first 2.76 Å away) move about 0.45 Å inwards.", "At a charge of −3 at least one starting structure didn't settle, or rearranged the whole cell, and is left out. At a charge of −2 the defect has more electrons than its kind usually holds. The extra electrons may be trapped on the host's atoms beside it, and no run shows whether they would be lower if trapped far away.", "These further numbers aren't settled. A state at a charge of −3 isn't counted, since the whole cell rearranged. If it is counted, then by r²SCAN+rVV10's own states, at +1, 0, −1, −2 and −3, (+1/−3) lies 1.41 eV below the conduction-band bottom."]}, "run_times": {"this_property": ["Our DFT code, r²SCAN single point, 2 runs (8 atoms): 8 s (54 k-points) and 14 s (240 k-points) on 4 vCPUs (Intel Xeon).", "Our DFT code, r²SCAN single point with band energies, 3 runs (8 atoms): from 4 s (54 k-points, bands at 11 k-points) to 9 s (54 k-points, bands at 105 k-points) on 4 vCPUs, summing to 21 s.", "Our DFT code, HSE06 single point with band energies (8 atoms, 54 k-points, bands at 5 k-points): 39 s on 16 vCPUs (AMD EPYC).", "Our DFT code, r²SCAN DFPT Γ-point phonons, permittivity and Born charges with their ground state (8 atoms, 108 k-points, further k-points of its own for the field's response): 31 s on 16 vCPUs (Intel Xeon).", "pydefect, finite-size charge corrections, 16 runs: 2 to 4 s each on 4 vCPUs (Intel Xeon), summing to 42 s.", "Its runs, timed or not, include those on the perfect crystal, and any on an element, but not those behind its hull of competing phases."]}}